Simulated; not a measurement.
{"formula": "Ca2Ir3Si5", "space_group": "C2/c", "property": "Bader charges", "method": {"name": "r²SCAN, with Bader's analysis of the density", "program": "our DFT code", "known_error": "In our tests on over 100 crystals, our DFT code's and VASP's mean charges of an element differed by 0.01 e in the median, and by about 0.3 e at most, in perchlorates, where our DFT code's match a calculation with all the electrons."}, "notes": ["Sites are numbered by element in the order of the structure's list, and are given only where an element's atoms differ by 0.05 e or more.", "A Bader charge is not an oxidation state: in a salt it's usually smaller, and in an alloy it also counts how the atoms share the space.", "Our own script averages the atoms' charges, and gives any maximum of the density on a bond between two like atoms of a non-metal or metalloid to those atoms.", "Electrons between the atoms, as in an electride, count as an atom's unless the density has a maximum there.", "The values leave out spin–orbit coupling."], "values": {"mean_charges_e": {"Ca": 1.39, "Ir": -1.88, "Si": 0.57}, "charges_of_unlike_sites_e": {"Ir1": -1.52, "Ir2": -2.06, "Si1": 1.0, "Si2": 0.19, "Si3": 0.62, "Si4": 0.53}, "mean_basin_volumes_Å3": {"Ca": 12.2, "Ir": 24.2, "Si": 13.6}}, "structure": {"cell": {"a": 11.072, "b": 11.917, "c": 5.697, "beta": 118.36}, "sites": [["Ca", "8f", 0.2324, 0.1342, 0.2415], ["Ir", "4e", 0, 0.504, 0.25], ["Ir", "8f", 0.101, 0.1408, 0.6275], ["Si", "4e", 0, 0.0106, 0.25], ["Si", "4e", 0, 0.2747, 0.25], ["Si", "4e", 0, 0.7103, 0.25], ["Si", "8f", 0.1628, 0.3983, 0.1654]], "relaxed_in": "r²SCAN", "starting_structure": "a calculated one from the Alexandria database"}, "ground_state": {"method": "r²SCAN", "program": "our DFT code", "energy_above_hull_meV_per_atom": 0, "magnetic_order": "none"}, "run_times": {"this_property": ["Our DFT code, r²SCAN single point with Bader charges (20 atoms, 288 k-points): 33 s on 16 vCPUs (AMD EPYC)."]}}